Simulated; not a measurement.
{"step": "CH3O* → HCHO* + H*", "face": "Mo₃Si(110)", "about": "Part of a network of reactions for the thermal atomic layer deposition of Mo3Si on itself. The slab was cut from the crystal at rev-vdW-DF2's lattice (a = 4.891 Å), and is 6.7 Å thick, with its lowest 44% of atoms held and Si outermost. In rev-vdW-DF2 it had the lowest surface energy of 15 endings of 5 low-index faces that aren't polar, each in its smallest cell, at chemical potentials midway between those of the film's equilibria with its two neighbouring solids. In rev-vdW-DF2's tests of this slab with Cl, CO and an adatom, a finer k-mesh than the energies' moved an energy of adsorption by up to 0.008 eV (0.5%), a wider cell (where the site was the same) by 0.005 eV (0.3%), and more held layers by 0.05 eV (3.1%), where the percentages are of those energies' mean size.", "method": "Plane-wave PAW DFT in our DFT code. rev-vdW-DF2 made the structures and vibrations, from starts that learned potentials proposed, and r²SCAN+rVV10, optB88-vdW and RPBE are single points on those structures. optB88-vdW is close kin to rev-vdW-DF2, so their agreement shows little, and RPBE has no dispersion, so it binds large fragments too weakly. A star marks what is adsorbed. Each fragment is alone in its cell on a clean face, where a film that grows is crowded and rough. Energies are electronic, with no zero-point energy unless they say so. The slab is Mo48Si24, with its lowest 32 atoms held, in a cell of 1.35 nm² by 22.5 Å, with a dipole correction. Its k-mesh is 2×2 shifted for structures and 3×3 shifted for energies, which are extrapolated from a Gaussian smearing of 0.2 eV. Each energy had a search for lower electronic states. rev-vdW-DF2's also tested for a magnet, and the other methods have spin only where it found one. Wavenumbers are with the slab held still, so by the reduced mass the stretch of a bond to one of its atoms is too low, by up to about half where that atom is much the lighter. Reactants and products are each at their lowest found, and apart, from runs that aren't among those timed here. Atoms count as bonded within 1.22 times the sum of their covalent radii plus 0.1 Å, and hollows of different stacking aren't told apart.", "search": "The learned potential PET-MAD began 18 scans and 40 guesses with the bonds half made, and refined the lowest, which it also tried at 24 other places. Another learned potential climbed from 32 copies of the lowest tops. DFT tried 4 of the lowest paths, and a lower one may exist. Moves between sites and conformers are taken to be faster than the step. One calculator jumped between all these structures, which is the likely cause of any warning on its trajectory's energy.", "known_errors": ["Against 15 barriers of small molecules on Ru, Rh, Ir and NiAl, derived from measurements (three are those of functionals that match molecular beams, one of them RPBE), the mean absolute error was 0.41 eV (46% of the mean size) in rev-vdW-DF2, 0.50 (55%) in r²SCAN+rVV10, 0.35 (39%) in optB88-vdW and 0.16 (18%) in RPBE. On average rev-vdW-DF2 put the 7 from the gas 0.56 eV (77%) too low, the 5 splittings on the surface 0.29 eV (31%) too low and the 3 recombinations 0.28 eV (22%) too high. In rev-vdW-DF2, 29 differences between them of over 0.2 eV (0.87 on average) were 58% off, and 86% had the right sign. So rev-vdW-DF2 missed our pass mark (0.2 eV and 25%, with differences under 50% off and 85% right in sign). RPBE met it. Trends between faces are barely tested. No measured case had a halogen, a precursor or a large ligand, or was on Mo or a silicide.", "A random 162 steps were searched again on PET-MAD alone, about three times as hard and from another seed. In rev-vdW-DF2 its top was over 0.1 eV lower (about 14% of a typical barrier) in 24, and that much higher in 11. Only 10 of the lower ones were converged saddles that lead to the products, and those were at most 0.5 eV lower.", "As a test of the program alone, VASP made r²SCAN+rVV10 single points on the same structures for 1099 steps of smaller fragments without spin. Its barriers differed from our DFT code's by a mean 0.004 eV (0.6% of their mean size), and by at most 0.03."], "outcome": "The top is a saddle that was converged on DFT's forces, with a negative curvature along its mode. DFT relaxations from its two sides gave the structures before and after it. Those could stop at 0.05 eV/Å, so either may be a shelf and no true minimum.", "top_above_the_reactants_eV": {"rev-vdW-DF2": 1.15, "r²SCAN+rVV10": 1.23, "optB88-vdW": 1.25, "RPBE": 1.35, "range": "0.20 eV, 16% of their mean size (0.10 eV without RPBE)"}, "reaction_energy_eV": {"rev-vdW-DF2": 0.74, "r²SCAN+rVV10": 0.8, "optB88-vdW": 0.83, "RPBE": 0.99, "range": "0.25 eV, 30% of their mean size (0.09 eV without RPBE)", "signs": "agree"}, "rates": {"about": "By transition-state theory, at kT/h over the highest in free energy of the top and the two sides, with no tunnelling, diffusion or count of equivalent paths. Where two fragments meet, a constant is per site, and is to be multiplied by both coverages. The adsorbate's atoms vibrate harmonically on a rigid slab, with imaginary modes and those under 50 cm⁻¹ raised to that, which understates the entropy of what is loosely bound.", "°C": [200, 300, 400], "forward": {"rev-vdW-DF2_zero_point_change_to_the_top_eV": -0.19, "rev-vdW-DF2_prefactor_over_the_top_at_300_°C_per_s": "5.5e+11", "log10_rate_constant_per_s": {"rev-vdW-DF2": [1.5, 3.3, 4.6], "r²SCAN+rVV10": [0.6, 2.6, 4.0], "optB88-vdW": [0.4, 2.4, 3.8], "RPBE": [-0.7, 1.5, 3.1], "range": [2.2, 1.8, 1.5], "range_without_RPBE": [1.1, 0.9, 0.8]}}, "backward": {"rev-vdW-DF2_zero_point_change_to_the_top_eV": -0.07, "rev-vdW-DF2_prefactor_over_the_top_at_300_°C_per_s": "1.3e+13", "log10_rate_constant_per_s": {"rev-vdW-DF2": [9.4, 10.2, 10.7], "r²SCAN+rVV10": [9.2, 9.9, 10.5], "optB88-vdW": [9.4, 10.1, 10.6], "RPBE": [9.9, 10.5, 11.0], "range": [0.7, 0.6, 0.5], "range_without_RPBE": [0.2, 0.3, 0.2]}}}, "in_rev-vdW-DF2": {"apart": {"CH3O*": "O to 1 Si", "HCHO*": "C to 1 Si; O to 1 Mo", "H*": "H to 3 Mo"}, "along_the_path": {"before": {"eV_against_the_top_on_the_structures_mesh": -1.08, "parting_C1–H3_Å": 1.11, "bonded": "O to 1 Si"}, "top": {"eV_against_the_top_on_the_structures_mesh": 0.0, "parting_C1–H3_Å": 1.83, "bonded": "C to 1 Mo; H to 1 Mo and 1 Si; O to 1 Si"}, "after": {"eV_against_the_top_on_the_structures_mesh": -0.24, "parting_C1–H3_Å": 2.3, "bonded": "C to 1 Mo; H to 2 Mo and 1 Si; O to 1 Si"}}, "at_the_top": {"bonds_to_the_slab_Å": {"C1–Mo(s)": [2.33], "H3–Mo(s)": [1.81], "H3–Si(s)": [1.87], "O5–Si(s)": [1.7]}, "own_bonds_Å": {"C1–H2": 1.1, "C1–H4": 1.11, "C1–O5": 1.42}, "bader_charge_e": -1.24, "bader_charges_e": {"C1": 0.25, "H2": 0.03, "H3": -0.25, "H4": 0.03, "O5": -1.3}, "work_function_eV": {"clean": 4.7, "with_it": 4.77}, "d_band_centre_of_the_bonded_atoms_when_clean_eV": -0.28, "largest_move_of_a_slab_atom_Å": 0.15, "wavenumbers_cm-1": "591i 127 176 202 358 407 573 711 923 1114 1153 1390 1511 2886 2999", "structure_Å": "C1 0.00 0.00 1.70; H2 -0.58 -0.28 2.59; H3 -1.06 -1.25 0.90; H4 0.12 1.10 1.65; O5 1.26 -0.65 1.73; Mo(s) -0.80 -0.10 -0.48; Si(s) -2.34 -2.25 -0.03; Si(s) 1.64 -0.98 0.11"}}, "run_times": ["a search for a fragment's poses with the learned potential PET-MAD (77 atoms): 205 s on 16 vCPUs (AMD EPYC).", "a search for a step's saddles with the learned potential PET-MAD (77 atoms): 1,663 s on 16 vCPUs (AMD EPYC).", "rev-vdW-DF2 search for a saddle and its ends in our DFT code, with the learned potential PET-MAD choosing the steps, 2 runs (77 atoms): 490 to 1,033 s each on 16 vCPUs (AMD EPYC).", "rev-vdW-DF2 relaxation of a slab in our DFT code (72 atoms): 31 s on 16 vCPUs (AMD EPYC).", "rev-vdW-DF2 single point on a slab in our DFT code, with a search for lower electronic states, 3 runs (72 to 77 atoms): 19 to 389 s each on 16 vCPUs (AMD EPYC).", "r²SCAN+rVV10 single point on a slab in our DFT code, with a search for lower electronic states, 2 runs (72 to 77 atoms): 95 to 196 s each on 16 vCPUs (AMD EPYC).", "optB88-vdW single point on a slab in our DFT code, with a search for lower electronic states, 2 runs (72 to 77 atoms): 30 to 69 s each on 16 vCPUs (AMD EPYC).", "RPBE single point on a slab in our DFT code, with a search for lower electronic states, 2 runs (72 to 77 atoms): 39 to 65 s each on 16 vCPUs (AMD EPYC).", "searches for saddles and their ends with a learned potential, and not DFT (77 atoms): 38 s on one shared H100.", "rev-vdW-DF2 force constants of an adsorbate by finite differences in our DFT code (77 atoms): 554 s on 16 vCPUs (AMD EPYC)."]}